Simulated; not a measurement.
{"formula": "Fr2Rb5O2Br3", "space_group": "I4/mmm", "property": "refractive index and optical absorption", "method": {"name": "r²SCAN+rVV10 by independent particles, moved to HSE06's gap, without excitons, local fields, phonons or spin–orbit coupling", "program": "dft", "known_error": "In our tests on 54 crystals with direct gaps over 1.2 eV, it missed the refractive index measured below the gap by 3% on average, while Abbe numbers were about a quarter too high, and absorption near the edge was often only half the measured."}, "notes": ["The onsets share the error of HSE06's gap. In our tests on 150 semiconductors to which it gave 1 to 4 eV, HSE06 missed the measured gap by 0.3 eV on average, and was up to about 1 eV too narrow in ionic ones.", "The remaining notes are on the crystal's structure and ground state.", "Nearly all the compounds of Fr from which the hull is built are copies of like elements' compounds, so a missing competing phase is likelier than usual."], "caution": "The crystal's structure or ground state is in some doubt; see the notes after the results.", "structure": {"cell": {"a": 5.456, "c": 28.695}, "sites": [["Fr", "4e", 0, 0, 0.1919], ["Rb", "2a", 0, 0, 0], ["Rb", "8g", 0, 0.5, 0.0916], ["O", "4e", 0, 0, 0.0958], ["Br", "2b", 0, 0, 0.5], ["Br", "4e", 0, 0, 0.3288]], "relaxed_in": "r²SCAN+rVV10", "starting_structure": "a guess, made by putting other elements into another crystal's structure, with its cell estimated from like compounds, by learned potentials and a fit to DFT's volumes"}, "values": {"refractive_index_at_long_wavelengths": 1.7, "electronic_permittivity": 2.89, "refractive_index_at_589_nm": 1.76, "refractive_index_at_589_nm_by_polarisation": {"across c": 1.7, "along c": 1.88}, "birefringence_at_long_wavelengths": 0.095, "birefringence_at_589_nm": 0.181, "abbe_number": null, "onset_of_direct_absorption_at_1_per_μm_eV": 1.94, "onset_above_band_gap_eV": 0.19, "onset_of_direct_absorption_at_10_per_μm_eV": 5.42, "direct_absorption_at_589_nm_per_μm": 1.6, "efficiency_of_an_ideal_solar_cell_0.5_μm_thick_by_direct_absorption_percent": 19.8}, "ground_state": {"method": "r²SCAN+rVV10", "program": "dft", "energy_above_hull_meV_per_atom": 10, "magnetic_order": "none"}, "notes_on_the_results": {"notes": ["Every transition is moved up by 0.85 eV, which makes the least direct gap 1.76 eV, as in HSE06. That is also its band gap.", "The transition across r²SCAN+rVV10's least direct gap, at Γ, is weak: its Kane energy 2|p|²/m is 0.13 eV, as a mean over polarisations (0.20 across c and 0.00 along c). That is summed over the 2 transitions within about 0.03 eV of the lowest. No transition at that point up to 3.0 eV higher has a mean Kane energy of 1 eV.", "Some polarisation reaches 1 per μm at 1.93 eV, and at 2.67 eV all of them do, a spread of 0.74 eV. By axis, it is first reached at 2.67 eV across c and 1.93 eV along c.", "Up to 9 eV, the mean ε₂, smoothed by 0.1 eV, has peaks of 0.41 at 3.8 eV, 2.4 at 7.3 eV and 2.9 at 8.6 eV.", "Light of 589 nm lies above the direct gap, so the index there is the real part of a complex one, which we haven't tested and which can change fast with the wavelength. The mean index doesn't rise from 656 nm to 486, where it is 1.79 and 1.75, so it has no Abbe number.", "Sunlight (AM1.5G) offers 20.8 mA/cm² above the band gap of 1.76 eV, of which a film 500 nm thick on a mirror, with no reflection at its front, absorbs 14.8. With only the radiative loss of a perfect absorber with that gap, a film's efficiency would be 19.8%.", "The remaining notes are on the crystal's structure and ground state.", "At its size, the gap in r²SCAN+rVV10 is typically 20 to 40% too narrow, by our tests, and can be under half the real one."]}, "run_times": {"this_property": ["HSE06 single point with band energies (12 atoms, 49 k-points, bands at 4 k-points): 42 s on 32 vCPUs (Intel Xeon).", "r²SCAN+rVV10 single point with independent-particle optics, 2 runs (12 atoms, 100 k-points): 60 s (1 k-point for the optics, 21 empty bands) and 10 min (73 empty bands, k·p interpolation between the k-points) on 4 vCPUs (Intel Xeon).", "Together these used 67 vCPU-minutes."]}}